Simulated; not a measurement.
{"formula": "TlSn2SbO8", "space_group": "Cmmm", "property": "relaxed structure and formation energy", "method": {"name": "r²SCAN", "program": "our DFT code", "known_error": "On oxides and halides in our tests, it missed measured formation enthalpies by 0.07 eV per atom and volumes by 1% on average. Its competing phases and elements may have used any of our builds. Put on one zero, their energies agreed within 0.13 meV per atom in nine of ten, but about one magnetic run in fifty ended in another state."}, "notes": ["A learned potential took the relaxation's first steps, and DFT finished it. No distortion of lower symmetry was looked for, except any that an order of spins or orbitals brings, so the crystal may be unstable against one.", "The values with spin–orbit coupling rest on a further run, with no atom moved. All the others leave it out. In our tests on six compounds, our DFT code and VASP differed by 0.01 eV per atom on average in the coupling's effect on the formation energy.", "The hull is built from a list of measured and predicted phases of these elements, in the same method. Most of those were relaxed by a learned potential and then loosely by DFT, which in a few left the potential's cell as it was.", "Without spin–orbit coupling, which lowers free atoms of Tl, Pb, Bi and Po, the cohesive energy is too high.", "A label such as O1 counts that element's sites, in the structure's order.", "Our list of phases has no other structure of this formula, so none was compared.", "The gap of an oxide of Zn, Cd, In or tetravalent Sn in r²SCAN is often half the real one."], "values": {"formation_energy_eV_per_atom": -1.531, "energy_above_hull_meV_per_atom": 27, "cohesive_energy_eV_per_atom": 4.35, "band_gap_eV": 0.88, "gap_is_direct": false, "least_direct_gap_eV": 1.0, "density_g_per_cm3": 7.67, "volume_Å3_per_atom": 12.48, "magnetic_order": "none", "formation_energy_with_spin_orbit_eV_per_atom": -1.515, "band_gap_with_spin_orbit_eV": 0.87, "least_direct_gap_with_spin_orbit_eV": 1.01, "dimensions_of_bonding": 3, "is_polar": false, "nearest_neighbours_Å": {"Sb–O": 1.97, "Sn–O": 2.05, "Tl–O": 2.16}, "neighbours": {"Tl": "6 O (2 at 2.16 and 4 at 2.25 Å) [TlO₆ octahedron, angles 72 to 108°]", "Sn": "6 O (2 at 2.05, 2 at 2.07 and 2 at 2.11 Å) [SnO₆ octahedron, angles 74 to 103°]", "Sb": "6 O (4 at 1.97 and 2 at 2.03 Å) [SbO₆ octahedron, angles 85 to 95°]", "O1": "2 Sn at 2.07 Å and 1 Tl at 2.16 Å", "O2": "1 Sb at 2.03 Å and 2 Sn at 2.11 Å", "O3": "1 Sb at 1.97 Å, 1 Sn at 2.05 Å and 1 Tl at 2.25 Å"}, "shortest_distances_of_other_pairs_Å": {"Sn–Sn": 3.23, "Tl–Sb": 3.27, "Sn–Sb": 3.74, "Tl–Sn": 3.76}, "lowest_mixture_of_other_formulas": [{"formula": "SnO2", "space_group": "P4_2/mnm", "share_of_atoms": 0.5, "formation_energy_eV_per_atom": -1.869, "structure_is_from": "the Materials Project"}, {"formula": "TlSbO4", "space_group": "P2_1/c", "share_of_atoms": 0.5, "formation_energy_eV_per_atom": -1.246, "structure_is_by_analogy": true}], "energy_above_that_mixture_meV_per_atom": 27}, "structure": {"cell": {"a": 6.75, "b": 6.786, "c": 6.541}, "sites": [["Tl", "2a", 0, 0, 0], ["Sn", "4l", 0, 0.5, 0.253], ["Sb", "2d", 0, 0, 0.5], ["O", "4i", 0, 0.3179, 0], ["O", "4j", 0, 0.2997, 0.5], ["O", "8o", 0.197, 0, 0.2774]], "relaxed_in": "r²SCAN", "before_relaxation": {"source": "a calculated one from the Alexandria database", "space_group": "Cmmm", "cell": {"a": 6.853, "b": 6.891, "c": 6.622}, "sites": [["Tl", "2a", 0, 0, 0], ["Sn", "4l", 0, 0.5, 0.2529], ["Sb", "2d", 0, 0, 0.5], ["O", "4i", 0, 0.3182, 0], ["O", "4j", 0, 0.3002, 0.5], ["O", "8o", 0.1961, 0, 0.2765]]}}, "notes_on_the_results": {"notes": ["Through its 6 O, Tl shares edges with 2 Sb, and corners with 8 Sn. Through its 6 O, Sn shares edges with 2 Sn, and corners with 4 Tl and 4 Sb. Through its 6 O, Sb shares edges with 2 Tl, and corners with 8 Sn.", "The formation energy is relative to hcp Tl, grey Sn, rhombohedral Sb and O₂ molecules.", "No moments survive from a start with parallel spins.", "The band gap is indirect, from a point near k = (0, 0.48, 0.5) to Γ. The least direct gap lies at Γ. Here k is in the reciprocal axes of the conventional cell."]}, "run_times": {"relaxation_and_ground_state": ["The learned potential PET-MAD, first guess at the structure, which DFT may not use (12 atoms): 12 s on 4 vCPUs (AMD EPYC).", "Our DFT code, r²SCAN single point, 3 runs (12 atoms): from 5 s (72 k-points) to 19 s (72 k-points, spin-polarised) on 4 vCPUs, summing to 31 s.", "Our DFT code, r²SCAN relaxation (12 atoms, 108 k-points, 6 steps): 8 s on 4 vCPUs (AMD EPYC).", "Our DFT code, r²SCAN single point with band energies (12 atoms, 150 k-points, bands at 146 k-points): 10 s on 16 vCPUs (Intel Xeon).", "Our DFT code, r²SCAN single point with band energies, 2 runs (12 atoms, 150 k-points): 7 s (bands at 15 k-points) and 8 s (bands at 20 k-points) on 4 vCPUs (AMD EPYC).", "Our DFT code, r²SCAN+SOC single point with band energies (12 atoms, 72 k-points, bands at 12 k-points): 8 s on 16 vCPUs (Intel Xeon).", "Together these used 9.2 vCPU-minutes."]}}